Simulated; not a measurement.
{"formula": "Ni2MnV3(PO4)6", "space_group": "P1", "property": "Bader charges", "method": {"name": "r²SCAN+U (U = 2.4 eV on Ni, 1.7 eV on Mn and 1 eV on V), with Bader's analysis of the density", "program": "our DFT code", "known_error": "In our tests on over 100 crystals, our DFT code's and VASP's mean charges of an element differed by 0.01 e in the median, and by about 0.3 e at most, in perchlorates, where our DFT code's match a calculation with all the electrons."}, "notes": ["Sites are numbered by element in the order of the structure's list, and are given only where an element's atoms differ by 0.05 e or more.", "A Bader charge is not an oxidation state: in a salt it's usually smaller, and in an alloy it also counts how the atoms share the space.", "Our own script averages the atoms' charges, and gives any maximum of the density on a bond between two like atoms of a non-metal or metalloid to those atoms.", "The remaining notes are on the crystal's structure and ground state.", "In our tests on oxides, the gap in r²SCAN with a U missed measured ones by 0.5 eV on average, and was about as often too wide as too narrow.", "r²SCAN+U can choose the wrong magnetic order, or give one to a crystal that really has none.", "With a U, an order of the d orbitals can distort a crystal far more than it really does."], "caution": "The crystal's structure or ground state is in some doubt; see the notes after the results.", "structure": {"cell": {"a": 8.284, "b": 8.35, "c": 8.459, "alpha": 60.62, "beta": 61.43, "gamma": 61.52}, "sites": [["Ni", "1a", 0, 0, 0], ["Ni", "1a", 0.4979, 0.5035, 0.4989], ["Mn", "1a", 0.1364, 0.1446, 0.1429], ["V", "1a", 0.3559, 0.3582, 0.3557], ["V", "1a", 0.6414, 0.6473, 0.6412], ["V", "1a", 0.8573, 0.8629, 0.8588], ["P", "1a", 0.0469, 0.752, 0.4568], ["P", "1a", 0.2499, 0.5423, 0.9567], ["P", "1a", 0.4545, 0.0435, 0.7456], ["P", "1a", 0.5402, 0.9598, 0.2478], ["P", "1a", 0.7508, 0.4573, 0.0416], ["P", "1a", 0.9503, 0.254, 0.5455], ["O", "1a", 0.0125, 0.81, 0.6148], ["O", "1a", 0.0555, 0.9156, 0.2582], ["O", "1a", 0.09, 0.7401, 0.9476], ["O", "1a", 0.1158, 0.3262, 0.4944], ["O", "1a", 0.1854, 0.3824, 0.9929], ["O", "1a", 0.2478, 0.5902, 0.4328], ["O", "1a", 0.2581, 0.0463, 0.8976], ["O", "1a", 0.3226, 0.4966, 0.1147], ["O", "1a", 0.3828, 0.9959, 0.181], ["O", "1a", 0.4095, 0.5639, 0.7578], ["O", "1a", 0.441, 0.244, 0.5824], ["O", "1a", 0.4924, 0.1189, 0.3203], ["O", "1a", 0.5105, 0.8839, 0.6681], ["O", "1a", 0.5562, 0.7598, 0.4121], ["O", "1a", 0.588, 0.4365, 0.2395], ["O", "1a", 0.6124, 0.0042, 0.8138], ["O", "1a", 0.6806, 0.5055, 0.8811], ["O", "1a", 0.7392, 0.9505, 0.0921], ["O", "1a", 0.751, 0.4179, 0.5672], ["O", "1a", 0.8148, 0.6148, 0.0094], ["O", "1a", 0.8871, 0.6805, 0.4973], ["O", "1a", 0.9103, 0.2582, 0.0527], ["O", "1a", 0.9441, 0.0953, 0.7441], ["O", "1a", 0.978, 0.1912, 0.395]], "relaxed_in": "r²SCAN+U (U = 2.4 eV on Ni, 1.7 eV on Mn and 1 eV on V)", "starting_structure": "a calculated one from the Materials Project"}, "values": {"mean_charges_e": {"Ni": 1.46, "Mn": 1.99, "V": 2.24, "P": 3.9, "O": -1.46}, "charges_of_unlike_sites_e": {"V1": 2.32, "V2": 2.3, "V3": 2.1, "O1": -1.51, "O2": -1.45, "O3": -1.48, "O4": -1.4, "O5": -1.47, "O6": -1.45, "O7": -1.51, "O8": -1.43, "O9": -1.48, "O10": -1.45, "O11": -1.45, "O12": -1.42, "O13": -1.39, "O14": -1.45, "O15": -1.44, "O16": -1.48, "O17": -1.44, "O18": -1.49, "O19": -1.45, "O20": -1.49, "O21": -1.43, "O22": -1.46, "O23": -1.48, "O24": -1.53}, "mean_basin_volumes_Å3": {"Ni": 10.3, "Mn": 7.6, "V": 7.1, "P": 2.8, "O": 14.8}}, "ground_state": {"method": "r²SCAN+U", "program": "our DFT code", "energy_above_hull_meV_per_atom": 35, "magnetic_order": "ferromagnetic", "kind_of_order_is_decided_in_this_method": false}, "notes_on_the_results": {"notes": ["The remaining notes are on the crystal's structure and ground state.", "The crystal's relaxation began in space group R3 with 36 atoms in the primitive cell, and didn't keep that symmetry.", "The magnetic order is undecided, since the lowest states are too close to rank with confidence."]}, "run_times": {"this_property": ["Our DFT code, r²SCAN+U single point with Bader charges (36 atoms, 180 k-points, spin-polarised): 6.8 min on 16 vCPUs (AMD EPYC)."]}}